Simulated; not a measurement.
{"formula": "Ta2Ru3Si2", "space_group": "R3m", "property": "refractive index and optical absorption", "method": {"name": "r²SCAN by independent particles, moved to HSE06's gap, without excitons, local fields, phonons or spin–orbit coupling", "program": "dft", "known_error": "In our tests on 54 crystals with direct gaps over 1.2 eV, it missed the refractive index measured below the gap by 3% on average, while Abbe numbers were about a quarter too high, and absorption near the edge was often only half the measured."}, "notes": ["The onsets share the error of HSE06's gap. In our tests on 13 compounds of Ru, Rh or Os without moments, to which it gave under 2.3 eV, HSE06's gap was always wider than the measured one, by 0.35 eV on average.", "Coordinates of k are in the reciprocal axes of the conventional cell.", "The remaining notes are on the crystal's structure and ground state.", "In an intermetallic compound, boride, carbide or silicide of a transition metal, the gap in r²SCAN can be too wide as well as too narrow."], "caution": "Some of these results are doubtful; see the notes after them.", "values": {"refractive_index_at_long_wavelengths": 4.45, "electronic_permittivity": 19.8, "refractive_index_at_589_nm": 5.84, "refractive_index_at_589_nm_by_polarisation": {"across c": 5.93, "along c": 5.68}, "birefringence_at_long_wavelengths": 0.099, "birefringence_at_589_nm": 0.252, "abbe_number": null, "onset_of_direct_absorption_at_1_per_μm_eV": 1.69, "onset_above_band_gap_eV": 0.82, "onset_of_direct_absorption_at_10_per_μm_eV": 2.15, "direct_absorption_at_589_nm_per_μm": 7.9, "efficiency_of_an_ideal_solar_cell_0.5_μm_thick_by_direct_absorption_percent": 11.5}, "structure": {"cell": {"a": 4.236, "c": 20.674}, "sites": [["Ta", "3a", 0, 0, 0], ["Ta", "3a", 0, 0, 0.4897], ["Ru", "3a", 0, 0, 0.1219], ["Ru", "3a", 0, 0, 0.619], ["Ru", "3a", 0, 0, 0.8715], ["Si", "3a", 0, 0, 0.2512], ["Si", "3a", 0, 0, 0.7413]], "relaxed_in": "r²SCAN", "starting_structure": "a calculated one from the Open Quantum Materials Database"}, "ground_state": {"method": "r²SCAN", "program": "dft", "energy_above_hull_meV_per_atom": 28, "magnetic_order": "none"}, "notes_on_the_results": {"notes": ["Every transition is moved up by 0.55 eV, which makes the least direct gap 1.69 eV, as in HSE06. The band gap in HSE06 is 0.87 eV, and without phonons nothing is absorbed between the two.", "The transition across r²SCAN's least direct gap, at the zone-boundary point k = (0, 0.5, 1), is weak: its Kane energy 2|p|²/m is 0.49 eV, as a mean over polarisations (0.37 across c and 0.74 along c). The first transition at that point whose mean Kane energy is 1 eV or more lies 2.22 eV higher.", "The polarisations' onsets lie close together: their spread, from where one reaches 1 per μm to where all do, is 0.01 eV.", "Up to 9 eV, the mean ε₂, smoothed by 0.1 eV, has peaks of 25 at 2.6 eV and 29 at 3.8 eV.", "Light of 589 nm lies above the direct gap, so the index there is the real part of a complex one, which we haven't tested and which can change fast with the wavelength. The mean index rises by 0.5572 from 656 to 486 nm, for an Abbe number of 8.7, which doesn't count, since the crystal absorbs at or near those wavelengths.", "Sunlight (AM1.5G) offers 52.1 mA/cm² above the band gap of 0.87 eV, of which a film 500 nm thick on a mirror, with no reflection at its front, absorbs 22.1 by direct transitions. With only the radiative loss of a perfect absorber with that gap, a film's efficiency would be 11.5%. With so indirect a gap a real film also absorbs with a phonon's help, as silicon does, and could be far more efficient.", "Spin–orbit coupling, which is left out, narrows the least direct gap by 0.12 eV, and may move the onsets by as much."]}, "run_times": {"this_property": ["HSE06 single point with band energies (7 atoms, 196 k-points, bands at 4 k-points): 36 s on 16 vCPUs (AMD EPYC).", "r²SCAN single point with independent-particle optics (7 atoms, 338 k-points, 169-point k-mesh for the optics, 89 bands, k·p interpolation between the k-points): 44 s on 4 vCPUs (AMD EPYC).", "r²SCAN single point with independent-particle optics (7 atoms, 338 k-points, 1 k-point for the optics, 35 empty bands): 24 s on 4 vCPUs (AMD EPYC).", "Together these used 14 vCPU-minutes."]}}